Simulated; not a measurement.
{"formula": "Ag3Co(CN)6", "space_group": "P-31m", "property": "refractive index and optical absorption", "method": {"name": "r²SCAN by independent particles, moved to HSE06's gap, without excitons, local fields, phonons or spin–orbit coupling", "program": "dft"}, "notes": ["The onsets share the error of HSE06's gap. In our tests on eight compounds of Cr, Fe, Co or Ni without moments, HSE06's gap was always wider than the measured one, by 0.5 to 2.3 eV, about as much as it lay above plain r²SCAN's.", "The remaining notes are on the crystal's structure and ground state.", "The gap in r²SCAN is typically 20 to 30% too narrow, by our tests."], "caution": "Some of these results are doubtful; see the notes after them.", "structure": {"cell": {"a": 6.658, "c": 7.411}, "sites": [["Ag", "3f", 0.5, 0, 0], ["Co", "1b", 0, 0, 0.5], ["C", "6k", 0.2218, 0, 0.3462], ["N", "6k", 0.3455, 0, 0.2366]], "relaxed_in": "r²SCAN", "starting_structure": "a calculated one from the Materials Project"}, "values": {"refractive_index_at_long_wavelengths": 1.79, "electronic_permittivity": 3.22, "refractive_index_at_589_nm": 1.83, "refractive_index_at_589_nm_by_polarisation": {"across c": 1.79, "along c": 1.9}, "birefringence_at_long_wavelengths": 0.103, "birefringence_at_589_nm": 0.107, "abbe_number": 30, "onset_of_direct_absorption_at_1_per_μm_eV": 5.01, "onset_above_band_gap_eV": 0.15, "onset_of_direct_absorption_at_10_per_μm_eV": 5.1, "direct_absorption_at_589_nm_per_μm": 0, "efficiency_of_an_ideal_solar_cell_0.5_μm_thick_by_direct_absorption_percent": 0.0}, "ground_state": {"method": "r²SCAN", "program": "dft", "energy_above_hull_meV_per_atom": 370, "magnetic_order": "none"}, "notes_on_the_results": {"notes": ["The shift to HSE06's gap, of 1.31 eV, is probably set by d or f levels. It would then be false for the other transitions, and this spectrum far from the real one.", "Every transition is moved up by 1.31 eV, which makes the least direct gap 4.98 eV, as in HSE06. The band gap in HSE06 is 4.86 eV, and without phonons nothing is absorbed between the two.", "The transition across r²SCAN's least direct gap, at L, is forbidden or nearly so: its Kane energy 2|p|²/m is under 0.01 eV. The first transition at that point whose mean Kane energy is 1 eV or more lies 1.02 eV higher.", "The polarisations' onsets lie close together: their spread, from where one reaches 1 per μm to where all do, is 0.02 eV.", "Up to 12 eV, the mean ε₂, smoothed, has peaks of 4.1 at 7.0 eV, 4.5 at 7.8 eV, 4.4 at 8.3 eV and 4.6 at 9.3 eV.", "Spin–orbit coupling, which is left out, narrows the band gap by 0.05 eV, and may move the onsets by as much.", "If this gap lies between the filled and the empty d levels of Co, HSE06 may overstate it, since in pyrite it sets such levels over 1 eV farther apart than GW does (Zhang and Jiang, 2021, Front. Chem. 9, 747972). The onsets would then be too high, and the index too low.", "The remaining notes are on the crystal's structure and ground state.", "The crystal's relaxation moved far from the starting structure."], "on_the_method": {"known_error": "In our test on pyrite, in which so large a shift was set by d levels, this method put the edge of absorption over 1 eV too high."}}, "run_times": {"this_property": ["HSE06 single point with band energies (16 atoms, 3×3×3 k-mesh, bands at 3 k-points): 18 s on 16 vCPUs (AMD EPYC).", "r²SCAN single point with independent-particle optics, 2 runs (16 atoms, 81 k-points): 21 s (1 k-point for the optics, 36 empty bands) and 5.1 min (62 empty bands) on 4 vCPUs (AMD EPYC).", "Together these used 27 vCPU-minutes."]}}